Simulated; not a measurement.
{"formula": "InZrI6", "space_group": "C2", "property": "band gap", "method": {"name": "HSE06, without phonons or spin–orbit coupling", "program": "dft", "known_error": "We have no test on such magnets, and in our tests on 44 magnetic insulators of 3d metals HSE06 missed the measured gap by 0.7 eV on average."}, "notes": ["Whether the gap is direct is judged in the zone of the magnetic cell, which is twice as large as the crystal's primitive cell and folds its bands.", "Spin–orbit coupling, which is left out, may narrow or close this gap.", "In our tests on 207 iodides, it took 0.2 eV off the gap in the median, and up to 0.5.", "HSE06 with spin–orbit coupling isn't set up here for magnets.", "The remaining notes are on the crystal's structure and ground state.", "r²SCAN+rVV10 can choose the wrong magnetic order, or give one to a crystal that really has none."], "values": {"band_gap_eV": 0.39, "gap_type": "indirect", "least_direct_gap_eV": 0.62, "band_gap_with_spin_orbit_eV": null, "sizes_of_the_largest_moments_within_atomic_spheres_μB": {"In": 0.24, "Zr": 0.22}}, "structure": {"cell": {"a": 7.4, "b": 12.804, "c": 7.215, "beta": 109.98}, "sites": [["In", "2a", 0, 0, 0], ["Zr", "2a", 0, 0.6667, 0], ["I", "4c", 0.237, 0.8263, 0.2491], ["I", "4c", 0.2424, 0.5092, 0.2469], ["I", "4c", 0.2365, 0.666, 0.7564]], "relaxed_in": "r²SCAN+rVV10", "starting_structure": "a calculated one from the Open Quantum Materials Database"}, "ground_state": {"method": "r²SCAN+rVV10", "program": "dft", "energy_above_hull_meV_per_atom": 27, "band_gap_eV": 0.1, "band_gap_with_spin_orbit_eV": 0.0, "magnetic_order": "antiferromagnetic"}, "run_times": {"this_property": ["HSE06 single point with band energies, 2 runs (16 atoms, 12 k-points, spin-polarised): 3.1 min (bands at 7 k-points) and 5.7 min (bands at 11 k-points) on 16 vCPUs (Intel Xeon)."]}}